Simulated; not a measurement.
{"material": "amorphous Hf₃₆Ta₂₉Al₁₈Zr₁₇ oxide", "nominal_atomic_percent": {"Al": 5.89, "Hf": 11.78, "O": 67.27, "Ta": 9.49, "Zr": 5.56}, "how_its_cells_were_made": "The learned potential PET-MAD-S 1.6 cooled 6 melts of about 102 atoms (starting temperature 4200 to 4500 K) at 91 to 99 K/ps, with its pressure corrected to DFT's, to 45% of their starting temperature, and then to 300 K in a few ps. VASP, in r²SCAN+rVV10 without spin, then relaxed each glass's atoms and volume at 0 K. Springs kept the hot anions from pairing. So fast a quench leaves more disorder than a real glass has, and the composition may really crystallise or unmix.", "cells": 6, "density": {"method": "The volume that VASP's r²SCAN+rVV10 gave after the learned potential's quench.", "known_error": "It was 4% from the measured density (root mean square) in 45 oxide glasses and dense films.", "g_per_cm3": 7.53}, "thermal_conductivity": {"method": "Calculated by the harmonic theory of Allen and Feldman, in r²SCAN+rVV10 without spin, by our plane-wave PAW DFT code. That relaxed each cell's atoms again at its volume, to 0.003 eV/Å, and found its force constants by perturbation theory, at 500 eV and Γ. They were interpolated to 4×4×4 wavevectors, with the long-ranged forces of the Born charges. A mode's diffusivity sums its couplings to the others by the heat flux, and we gave that sum's delta function a Gaussian's standard deviation of 1.1 to 1.2 meV, which is four spacings of the lower half of the modes. The modes have Bose–Einstein statistics, and the structure is frozen at every temperature. Anharmonicity, the long free paths of sound waves, any electrons' heat and a film's interfaces are left out.", "known_error": "It usually reads low, and it failed its check on films. For about 55 bulk oxide glasses at room temperature, it gave a median 0.8 of the measured value, and 0.65 to 1.1 for eight in ten. About a quarter of those were measured as diffusivities, which we multiplied by our own heat capacities. For 19 oxide and nitride films the median was 0.8 too, but that range was 0.5 to 1.6, and it predicted the changes between one laboratory's films no better than assuming none. In–Zn and In–Ga–Zn oxides read 0.45 to 0.75, and no oxide of Hf or Zr could be checked. Other temperatures are nearly unchecked, and the cold values can be much lower still, as Si₃N₄'s was at 100 K.", "numerical_tests": "In tests on three to fourteen oxide cells each, other k-points, a higher cutoff or HSE06 moved the value at 300 K by under 2%. Twice the atoms moved Al₂O₃'s by 2%, and SiO₂'s by −1 ± 8%. VASP's force constants, with our own sum, agreed within 3% in two cells.", "at_300_k_w_per_m_k": 0.823, "its_standard_error_over_the_cells": 0.02, "by_cell_at_300_k_w_per_m_k": {"1": 0.81, "2": 0.808, "3": 0.902, "4": 0.826, "5": 0.778, "6": 0.811}, "thermal_diffusivity_at_300_k_mm2_per_s": 0.333, "by_temperature_w_per_m_k": {"100 K": 0.382, "150 K": 0.539, "200 K": 0.662, "250 K": 0.755, "300 K": 0.823, "400 K": 0.91, "500 K": 0.961, "600 K": 0.991}}, "minimum_thermal_conductivity": {"method": "Cahill and Pohl's formula, for comparison, with the speeds of sound from Voigt's averages of VASP's r²SCAN+rVV10 elastic constants. For those a learned potential proposed how the ions follow a strain.", "known_error": "For about 75 oxides and nitrides, the value at 300 K was a median 1.0 times the measured one, and 0.7 to 1.6 for eight in ten. Such cells' Young's moduli average about a fifth under the measured ones, so the speeds are probably a tenth low.", "longitudinal_and_transverse_speeds_km_per_s": [5.08, 2.69], "at_300_k_w_per_m_k": 0.97, "at_high_temperature_w_per_m_k": 1.1}, "thermodynamics": {"method": "Our harmonic sums over the same r²SCAN+rVV10 modes of our DFT code, at constant volume.", "known_error": "They weren't checked against measurements. They leave out anharmonicity, expansion, the glass transition and the configurational entropy.", "heat_capacity_j_per_g_k": {"100 K": 0.13, "150 K": 0.199, "200 K": 0.254, "250 K": 0.296, "300 K": 0.328, "400 K": 0.37, "500 K": 0.394, "600 K": 0.409}, "vibrational_entropy_at_300_k_j_per_k_and_mole_of_atoms": 18.8, "zero_point_energy_mev_per_atom": 72.9}, "vibrations": {"method": "Our sums over the same harmonic r²SCAN+rVV10 modes and Allen–Feldman diffusivities of our DFT code, with the cells pooled. A participation ratio is 1 where all atoms share a mode's energy equally.", "known_error": "They weren't checked against measurements. In four cells of various glasses, VASP's wavenumbers agreed within about 5 cm⁻¹ (root mean square). So small a cell describes the lowest band poorly, and overstates a localised mode's participation ratio.", "columns": ["per cent of the modes", "their mean diffusivity in mm²/s", "per cent of the conductivity at 300 K", "their mean participation ratio at Γ", "per cent of the infrared intensity at Γ, by the Born charges of every cell"], "by_wavenumber_per_cm": {"0 to 50": [1.5, 0.83, 5.1, 0.18, 0.1], "50 to 100": [7.0, 0.478, 13.6, 0.22, 0.6], "100 to 150": [9.0, 0.378, 13.5, 0.26, 1.5], "150 to 200": [8.1, 0.329, 10.3, 0.34, 3.5], "200 to 250": [7.8, 0.302, 8.8, 0.38, 5.1], "250 to 300": [7.7, 0.292, 7.9, 0.38, 8.4], "300 to 350": [7.1, 0.298, 7.1, 0.38, 10.5], "350 to 400": [6.6, 0.292, 6.1, 0.36, 9.4], "400 to 450": [7.0, 0.294, 6.0, 0.35, 10.6], "450 to 500": [6.6, 0.296, 5.3, 0.33, 10.1], "500 to 550": [6.0, 0.277, 4.1, 0.3, 8.9], "550 to 600": [5.0, 0.271, 3.1, 0.27, 7.5], "600 to 650": [4.7, 0.284, 2.7, 0.27, 7.2], "650 to 700": [3.8, 0.297, 2.1, 0.26, 5.2], "700 to 750": [3.4, 0.304, 1.7, 0.26, 3.2], "750 to 800": [2.9, 0.289, 1.2, 0.22, 2.9], "800 to 850": [2.8, 0.23, 0.8, 0.16, 2.0], "850 to 900": [1.7, 0.178, 0.4, 0.11, 1.8], "900 to 950": [1.0, 0.11, 0.1, 0.05, 1.2], "950 to 1000": [0.3, 0.074, 0.0, 0.04, 0.4]}}, "dielectric_response": {"method": "Perturbation theory in r²SCAN+rVV10 by our DFT code, on a shifted 2×2×2 mesh, with the ions' part from the harmonic modes at Γ. One soft mode can dominate that part in a cell, so these are medians over every cell.", "known_error": "These weren't themselves checked against measurements. In 356 oxide cells both constants were a median 2% above those of a method in VASP, whose static constant erred by about 25% against measured oxides. That one was 1.6 to 1.8 times too high for five of nine films with much La or Zr, and only 0.4 to 0.6 of the four highest measured constants, those of Nb₂O₅, SrTa₂O₆, LaLuO₃ and a bismuth borate.", "electronic_dielectric_constant": 4.24, "static_dielectric_constant": 18.0, "mean_born_charges_e": {"Al": 3.06, "Hf": 5.12, "O": -2.41, "Ta": 5.81, "Zr": 5.18}}, "run_times": ["r²SCAN+rVV10 relaxation, perturbation theory with a field and Allen–Feldman sums in our DFT code, 6 runs (97 to 104 atoms): 620 to 728 s each on 16 vCPUs (AMD EPYC)."]}